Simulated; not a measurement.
{"formula": "InGaAs2", "space_group": "R3m", "property": "Seebeck coefficient against doping and temperature", "of": {"carriers": "electrons"}, "method": {"name": "Boltzmann equation at a constant relaxation time, on r²SCAN's bands with spin–orbit coupling and without rVV10", "program": "The DFT code and BoltzTraP2 26.3.1", "known_error": "In our tests on six undoped semimetals at 300 K, it had the wrong sign in four, and missed the measured coefficients by 9 to 177 μV/K. In later tests with the DFT code on ScAs and WSi₂, whose bands overlap by over 1 eV, it had the right signs, and missed their small coefficients by up to 7 μV/K. In our tests on 18 doped crystals with gaps under 1 eV in r²SCAN, it missed 76 measured coefficients by 24 μV/K in the median, and nine in ten by under 100."}, "notes": ["BoltzTraP2 interpolated the bands from 193 k-points that symmetry leaves distinct, and misses further points near the edges by about 3 meV.", "The undoped values hang on the gap, and the coefficient above all on the assumption that electrons and holes have the same relaxation time.", "Each mass is that of one parabolic band with as many electrons and the same conductivity or Seebeck coefficient. Those are of the electrons alone, and count the undoped crystal's own among them.", "The values without an axis are for grains of all orientations side by side.", "While one sign of carrier conducts, the coefficient depends on how the relaxation time changes with energy, and not on its length. The second set of values has scattering in proportion to the density of states, which in doped crystals missed measurements by more, nearly always falling short, and sometimes had the wrong sign.", "Doping only moves the Fermi level in the static crystal's bands, which is crude at 10²¹ per cm³. Phonon drag and polarons are left out, and whether the crystal can be so doped or so heated isn't calculated."], "caution": "Some of these results are doubtful; see the notes after them.", "values": {"net_doping_per_cm3": [1e+18, 1e+19, 1e+20, 1e+21], "seebeck_coefficient_microvolt_per_K": {"300 K": [-96, -41, null, null], "600 K": [-116, -82, null, null], "900 K": [-88, -114, null, null]}, "seebeck_coefficient_with_scattering_by_density_of_states_microvolt_per_K": {"300 K": [-30, 0, null, null], "600 K": [-61, -5, null, null], "900 K": [-55, -19, null, null]}, "seebeck_coefficient_by_axis_microvolt_per_K": {"a": {"300 K": [-96, -42, null, null], "600 K": [-114, -85, null, null], "900 K": [-90, -119, null, null]}, "c": {"300 K": [-96, -35, null, null], "600 K": [-122, -70, null, null], "900 K": [-83, -92, null, null]}}, "conductivity_over_relaxation_time_1e18_per_ohm_m_s": {"300 K": [0.59, 3.1, null, null], "600 K": [0.79, 3.0, null, null], "900 K": [1.5, 2.9, null, null]}, "conductivity_over_relaxation_time_by_axis_1e18_per_ohm_m_s": {"a": {"300 K": [0.69, 3.6, null, null], "600 K": [0.92, 3.5, null, null], "900 K": [1.8, 3.5, null, null]}, "c": {"300 K": [0.41, 2.1, null, null], "600 K": [0.53, 1.9, null, null], "900 K": [0.98, 1.8, null, null]}}, "undoped_seebeck_coefficient_microvolt_per_K": {"300 K": -136, "600 K": -94, "900 K": -76}, "undoped_seebeck_coefficient_with_scattering_by_density_of_states_microvolt_per_K": {"300 K": -152, "600 K": -81, "900 K": -61}, "undoped_seebeck_coefficient_by_axis_microvolt_per_K": {"a": {"300 K": -125, "600 K": -89, "900 K": -77}, "c": {"300 K": -173, "600 K": -112, "900 K": -74}}, "undoped_conductivity_over_relaxation_time_1e18_per_ohm_m_s": {"300 K": 0.11, "600 K": 0.62, "900 K": 1.5}, "undoped_conductivity_over_relaxation_time_by_axis_1e18_per_ohm_m_s": {"a": {"300 K": 0.13, "600 K": 0.72, "900 K": 1.7}, "c": {"300 K": 0.072, "600 K": 0.41, "900 K": 0.92}}, "undoped_carriers_of_each_sign_per_cm3": {"300 K": 1.2e+17, "600 K": 1.1e+18, "900 K": 3.7e+18}, "fermi_level_above_the_conduction_band_bottom_eV": {"300 K": [0.1, 0.3, null, null], "600 K": [0.1, 0.28, null, null], "900 K": [0.14, 0.26, null, null]}, "conductivity_mass_in_electron_masses": {"300 K": [0.048, 0.09, null, null], "600 K": [0.062, 0.095, null, null], "900 K": [0.085, 0.1, null, null]}, "seebeck_mass_in_electron_masses": {"300 K": [0.035, 0.063, null, null], "600 K": [0.044, 0.067, null, null], "900 K": [0.06, 0.076, null, null]}, "highest_power_factor_over_relaxation_time_1e10_W_per_m_K2_s": {"300 K": 0.6, "600 K": 2.7, "900 K": 6.6}, "doping_at_that_power_factor_per_cm3": {"300 K": 4e+19, "600 K": 4e+19, "900 K": 5e+19}, "seebeck_coefficient_at_that_power_factor_microvolt_per_K": {"300 K": -28, "600 K": -58, "900 K": -89}, "with_a_coefficient_of_at_least_100_microvolt_per_K": {"highest_power_factor_over_relaxation_time_1e10_W_per_m_K2_s": {"300 K": 0.55, "600 K": 1.8, "900 K": 5.0}, "doping_at_that_power_factor_per_cm3": {"300 K": 8e+17, "600 K": 5e+18, "900 K": 2e+19}, "seebeck_coefficient_at_that_power_factor_microvolt_per_K": {"300 K": -107, "600 K": -101, "900 K": -100}}, "gap_of_these_bands_eV": 0.08}, "structure": {"cell": {"a": 4.147, "c": 20.384}, "sites": [["In", "3a", 0, 0, 0], ["Ga", "3a", 0, 0, 0.4995], ["As", "3a", 0, 0, 0.1291], ["As", "3a", 0, 0, 0.619]], "relaxed_in": "r²SCAN+rVV10", "starting_structure": "a calculated one from the Alexandria database"}, "ground_state": {"method": "r²SCAN+rVV10", "program": "dft", "energy_above_hull_meV_per_atom": 34, "magnetic_order": "none"}, "notes_on_the_results": {"notes": ["The undoped crystal's own electrons and holes change the coefficient by 10 μV/K or more up to 10¹⁸ per cm³ at 600 K and up to 10¹⁹ at 900 K, and the second set's often at heavier doping and lower temperature too. Those values hang on the gap, and on giving electrons and holes the same relaxation time. r²SCAN usually makes a gap too narrow. HSE06 gives these bands a gap of 0.38 eV.", "The bands have a gap of 0.08 eV, against a gap of 0.18 eV without spin–orbit coupling. A narrow gap or an overlap can change much with the method, and these results with it.", "Within 0.3 eV of their bottom, the conduction bands have minima at Γ (one valley).", "A null Seebeck coefficient at one doping is where the Fermi level would lie over 0.5 eV beyond the gap, which wasn't calculated.", "The highest power factor is sought among the dopings of 10¹⁷ to 10²¹ per cm³ that give the coefficient the carriers' own sign, and leave the Fermi level within 0.5 eV of the gap. At 300, 600 and 900 K it is still rising at one of those limits. At 300, 600 and 900 K its coefficient is under 100 μV/K in size, so the carriers' own conduction of heat would leave a poor thermoelectric.", "The remaining notes are on the crystal's structure and ground state.", "Another structure of this formula, one from Alexandria in space group I-42d, lies 25 meV per atom below the crystal.", "In r²SCAN+rVV10, a gap as narrow as this crystal's is often half the real one, or less."]}, "run_times": {"this_property": ["r²SCAN single point, 2 runs (4 atoms): 4 s (108 k-points) and 6 s (392 k-points) on 4 vCPUs (AMD EPYC).", "r²SCAN single point with band energies, 4 runs (4 atoms, 256 k-points): from 5 s (bands at 12 k-points) to 13 s (bands at 150 k-points) on 4 vCPUs (AMD EPYC), summing to 31 s.", "r²SCAN+SOC single point with band energies, 2 runs (4 atoms, 196 k-points): 17 s (bands at 20 k-points) and 22 s (bands at 48 k-points) on 4 vCPUs (AMD EPYC).", "r²SCAN+SOC single point with band energies, 2 runs (4 atoms, 196 k-points): 7 s (bands at 68 k-points) and 11 s (bands at 85 k-points) on 16 vCPUs (AMD EPYC).", "BoltzTraP2, band interpolation and Boltzmann transport (4 atoms, 8 bands, 193 irreducible k-points): 14 s on 4 vCPUs (AMD EPYC).", "BoltzTraP2, band interpolation and search for valleys (4 atoms, 8 bands, 193 irreducible k-points): 14 s on 4 vCPUs (AMD EPYC).", "Together these used 12 vCPU-minutes."]}}